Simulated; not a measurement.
{"formula": "Na6OSe2", "space_group": "P-3m1", "property": "electronic permittivity and Born charges", "method": {"name": "HSE06 perturbation theory, with the ions held, on the structure from r²SCAN", "program": "dft", "known_error": "In our tests of HSE06 on 19 crystals without moments, the electronic permittivity was typically 2% from the measured one, and at worst 35% too low."}, "notes": ["The indices and the reflectance, at normal incidence, hold well below the gap and above the vibrations, and the polarisability is by Clausius and Mossotti's relation. A single permittivity is a mean over directions, and the single index and the reflectance follow from the mean electronic permittivity. The principal indices are listed lowest first, and the birefringence is their spread.", "Tensors have x along a and y in the plane of a and b, and a Born tensor is that of the atom at its site's listed position, with a row for each direction of the field.", "The remaining notes are on the crystal's structure and ground state.", "The gap in r²SCAN is typically 20 to 30% too narrow, by our tests."], "caution": "Some of these results are doubtful; see the notes after them.", "structure": {"cell": {"a": 6.581, "c": 4.787}, "sites": [["Na", "6i", 0.1727, 0.8273, 0.2268], ["O", "1a", 0, 0, 0], ["Se", "2d", "1/3", "2/3", 0.7261]], "relaxed_in": "r²SCAN", "starting_structure": "a calculated one from the Alexandria database"}, "values": {"electronic_permittivity": 3.82, "refractive_index": 1.95, "principal_refractive_indices": [1.944, 1.944, 1.973], "birefringence": 0.028, "reflectance_below_the_gap": 0.104, "electronic_polarisability_Å3_per_formula_unit": 20.8, "electronic_permittivity_tensor": [[3.78, 0, 0], [0, 3.78, 0], [0, 0, 3.89]], "born_charges_e": [{"site": "Na", "mean": 1.04, "tensor": [[0.95, 0.17, 0.02], [0.17, 1.15, -0.01], [0.03, -0.02, 1.03]]}, {"site": "O", "mean": -2.17, "tensor": [[-2.32, 0, 0], [0, -2.32, 0], [0, 0, -1.87]]}, {"site": "Se", "mean": -2.04, "tensor": [[-1.99, 0, 0], [0, -1.99, 0], [0, 0, -2.15]]}]}, "ground_state": {"method": "r²SCAN", "program": "dft", "energy_above_hull_meV_per_atom": 47, "magnetic_order": "none"}, "notes_on_the_results": {"notes": ["The structure's stability wasn't tested in HSE06. In r²SCAN a vibration at Γ is imaginary, at 60i cm⁻¹."]}, "run_times": {"this_property": ["HSE06 single point (9 atoms, 36 k-points): 15 s on 16 vCPUs (Intel Xeon).", "HSE06 DFPT permittivity and Born charges with their ground state (9 atoms, 36 k-points, 6×6×6 k-mesh for the field's response in a reduced basis, 12-point k-mesh for the exact exchange in that response): 11 min on 16 vCPUs (Intel Xeon).", "Together these used 3.0 vCPU-hours."]}}